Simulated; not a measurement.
{"film": "amorphous In–Ga–Zn oxide (In:Ga:Zn = 5:1:6)", "defect": "an oxygen vacancy", "method": "Plane-wave PAW DFT in VASP 6.6.1, with the potentials In_d, Ga_d_GW, Zn, O and H, at 450 eV, in a periodic amorphous cell of about 72 metal atoms, made self-consistent at the one k-point (¼, ¼, ¼). Each run begins with a rough one in PBEsol, which in a charged cell gives a BRMIX warning, as it starts from neutral atoms. Every run is a single point at a structure that r²SCAN relaxed in our DFT code, in a cell that a learned potential had quenched. A defect's structure is a minimum from a search about one site. It needn't be the lowest there, nor its charge the stable one. The cell has one defect for about 100 O, and a uniform background cancels any charge. Its O are matched to the perfect film's by the least movement, which also names any vacant site, and a distance from the defect is from the nearest of that site and its H. The O K edge is the absorption of X-rays by one O's 1s electron, in the dipole approximation, as the mean of three polarisations. The cell is made self-consistent, without spin, with a whole 1s electron or half of one taken from that O and from the cell, in the meta-GGA r²SCAN or LAK. With that density held, the empty levels are found at four special k-points. A line's energy is its level, plus the cost in total energy of the whole hole in the same functional, plus one constant for each method, which puts crystalline ZnO's highest peak at 537.6 eV, the median of seven published spectra, which span 1.1 eV. Lines are Gaussians, 1 eV wide at half height, and there are no vibrations or excitations of a second electron. Everything is for 528 to 548 eV. The edge is where the cross-section first reaches 0.25 Mb, the mean energy is weighted by it, and a peak is a maximum that stands out by 3% of the highest. An initial-state shift is the depth of r²SCAN's 1s level with no hole, less the mean in the perfect cell. For that, the levels of the half of the atoms that lie furthest from the defect are aligned with the perfect cell's. The O is the hydroxyl's, or at a vacancy the one within 4 Å whose level the vacancy changes most, up or down. It's compared with the O at the same site of the perfect film. A film's spectrum would be the mean over all its O. The initial-state shifts aren't corrected for the charged defect's periodic images or background. In, Ga and Zn count as bonded to O within 2.65, 2.35 and 2.5 Å, and to H within 2.45, 2.2 and 2.25, and H to O within 1.3.", "film's_making": "The film is modelled by 7 cubic, periodic and stoichiometric cells of 162 atoms, with no surface and no hydrogen of their own. A learned potential cooled each from a melt, at 10 K/ps from 1,900 to 700 K, at no pressure. 1 more of this film's cells was dropped for beginning to crystallise. r²SCAN relaxed the cells to zero pressure, though a cube keeps a shear stress of about 1 GPa, and aged them: it put a vacancy (neutral, and +2) or a proton at each O, or a hydride beside each metal atom, relaxed, undid that and relaxed again, and kept any form that was over 0.04 eV lower with no O–O or metal–metal bond. A wider search can still find lower ones. A sputtered or ALD film isn't made so, and its structure may differ.", "known_errors": "At three sites in r²SCAN with a whole hole, a 3×3×3 mesh in place of the four k-points changed the cross-section by 1% on average, and moved the edge and peaks by at most 0.1 eV, though a faint peak can come or go. No larger cell was tried, and no second code has repeated a spectrum.", "lab_check": "Six measured peaks of crystalline β-Ga₂O₃, In₂O₃ and Mg(OH)₂ were compared with our nearest ones. On the scale that we had fixed beforehand, from the highest peaks of ZnO and MgO, r²SCAN's with a whole hole were 1.0 eV off on average, or 30% of the peaks' spacing, which misses our bar of 15%. That matched different peaks of MgO, so after seeing the spectra we set the scale here on ZnO alone. On it the miss is 0.5 eV (15%) with a whole hole in either functional, which is no fresh test. Half a hole does as well on the oxides, but gives no separate first peak in the hydroxide. The heights weren't checked, and we found no measured spectrum of a film like these or of a defect.", "series": "O K edges: oxygen vacancies in amorphous In–Ga–Zn oxide (In:Ga:Zn = 5:1:6)", "cell": {"name": "cell 3, site 131", "atoms_with_no_defect": "In30 Ga6 Zn36 O90", "side_Å": 12.78, "film's_density_g/cm³": 6.14}, "charge": "+2", "metals_about_the_vacant_site_in_the_perfect_film": "In3Zn", "atoms_within_4_Å_of_the_defect_or_described_below,_by_their_numbers_in_this_cell,_xyz_in_Å": "the vacant site: 0.00 0.00 0.00; In 7: 0.01 2.37 0.59; In 27: -2.22 0.19 -1.05; O 139: 0.39 1.14 2.24; O 110: -1.99 1.60 0.42; Zn 44: 1.81 -1.08 -1.69; In 2: -0.10 -0.97 2.78; O 148: -2.31 -1.87 -0.12; O 87: 0.52 -2.54 -1.54; O 131: 0.41 -2.58 1.53; O 96: 2.22 2.01 0.49; Zn 59: -0.72 -3.04 0.01; O 144: 1.03 0.21 -2.98; O 150: 0.29 2.83 -1.46; O 99: 3.22 -1.04 -0.50; O 88: -1.85 -0.98 -2.79; O 135: -2.21 -0.82 2.62; Ga 31: 2.29 1.61 2.50; Zn 62: 3.78 0.72 0.31; In 10: -0.01 -1.88 -3.52", "about_this_form": ["The perfect film here is a lower form of the cell, to which the search for this defect led."], "O": "atom 110", "is": "the most changed O within 4 Å", "neighbours_(and_how_many_O_each_metal_has)": "In at 2.05 Å (5 O), In at 2.15 Å (5 O), In at 2.31 Å (6 O), In at 2.54 Å (6 O)", "from_the_defect_Å": 2.59, "in_the_perfect_film": "In at 2.13 Å (6 O), In at 2.20 Å (6 O), In at 2.25 Å (6 O), In at 2.30 Å (6 O)", "moved_from_there_Å": 0.22, "initial-state_shift_in_r²SCAN_eV": 0.71, "of_which_the_change_from_the_perfect_film_eV": 0.54, "absorption_in_the_perfect_film": {"cross-section_in_Mb_at_every_0.5_eV_from_528_eV": {"r²SCAN, whole hole": "0.00 0.00 0.00 0.00 0.01 0.03 0.09 0.21 0.43 0.82 1.15 1.06 0.82 0.66 0.63 0.69 0.66 0.65 0.72 0.81 0.83 0.76 0.66 0.57 0.52 0.49 0.44 0.41 0.42 0.39 0.31 0.25 0.25 0.26 0.24 0.23 0.23 0.25 0.27 0.29 0.27", "r²SCAN, half a hole": "0.00 0.00 0.00 0.00 0.02 0.06 0.14 0.25 0.49 0.90 1.14 1.07 0.89 0.75 0.78 0.79 0.75 0.77 0.89 1.01 1.02 0.93 0.82 0.74 0.71 0.66 0.60 0.58 0.55 0.45 0.35 0.31 0.31 0.30 0.28 0.26 0.27 0.29 0.31 0.29 0.28", "LAK, whole hole": "0.00 0.00 0.00 0.00 0.01 0.03 0.09 0.22 0.43 0.80 1.11 1.03 0.82 0.67 0.65 0.69 0.64 0.63 0.69 0.76 0.78 0.72 0.63 0.56 0.51 0.47 0.43 0.40 0.40 0.39 0.32 0.25 0.25 0.26 0.24 0.23 0.23 0.25 0.27 0.29 0.27"}, "peaks_in_eV_(and_Mb)": {"r²SCAN, whole hole": "533.1 (1.17), 535.6 (0.69), 537.8 (0.84)", "r²SCAN, half a hole": "533.0 (1.14), 535.3 (0.80), 537.7 (1.03)", "LAK, whole hole": "533.1 (1.12), 535.5 (0.69), 537.9 (0.79)"}, "edge_eV": {"r²SCAN, whole hole": 531.62, "r²SCAN, half a hole": 531.49, "LAK, whole hole": 531.6}, "mean_energy_eV": {"r²SCAN, whole hole": 537.89, "r²SCAN, half a hole": 538.0, "LAK, whole hole": 537.89}}, "absorption_with_the_defect": {"cross-section_in_Mb_at_every_0.5_eV_from_528_eV": {"r²SCAN, whole hole": "0.00 0.00 0.00 0.00 0.07 0.27 0.40 0.43 0.54 0.70 0.83 0.82 0.75 0.72 0.65 0.61 0.62 0.65 0.68 0.71 0.71 0.64 0.61 0.63 0.57 0.52 0.50 0.45 0.38 0.35 0.31 0.27 0.26 0.26 0.24 0.21 0.23 0.24 0.26 0.29 0.30", "r²SCAN, half a hole": "0.00 0.00 0.00 0.01 0.09 0.27 0.45 0.59 0.70 0.85 0.85 0.80 0.83 0.84 0.76 0.72 0.73 0.77 0.83 0.88 0.84 0.78 0.79 0.75 0.71 0.71 0.68 0.56 0.49 0.44 0.37 0.33 0.32 0.28 0.25 0.25 0.26 0.28 0.30 0.32 0.30", "LAK, whole hole": "0.00 0.00 0.00 0.01 0.13 0.35 0.37 0.38 0.50 0.65 0.78 0.79 0.77 0.72 0.65 0.63 0.63 0.64 0.65 0.65 0.65 0.61 0.58 0.61 0.56 0.51 0.48 0.43 0.36 0.33 0.31 0.28 0.26 0.26 0.23 0.21 0.22 0.24 0.26 0.29 0.30"}, "peaks_in_eV_(and_Mb)": {"r²SCAN, whole hole": "533.2 (0.84), 537.8 (0.71)", "r²SCAN, half a hole": "532.7 (0.87), 534.2 (0.85), 537.5 (0.88)", "LAK, whole hole": "530.7 (0.39), 533.2 (0.80), 537.7 (0.66), 539.5 (0.61)"}, "edge_eV": {"r²SCAN, whole hole": 530.47, "r²SCAN, half a hole": 530.46, "LAK, whole hole": 530.26}, "mean_energy_eV": {"r²SCAN, whole hole": 537.74, "r²SCAN, half a hole": 537.78, "LAK, whole hole": 537.71}}, "change_from_the_perfect_film_eV": {"edge": {"r²SCAN, whole hole": -1.15, "r²SCAN, half a hole": -1.03, "LAK, whole hole": -1.34}, "mean energy": {"r²SCAN, whole hole": -0.15, "r²SCAN, half a hole": -0.22, "LAK, whole hole": -0.19}}, "run_times": ["r²SCAN ground state, with core levels and field gradients, in VASP, 2 runs (161 to 162 atoms): 502 to 690 s each on 16 vCPUs (AMD EPYC).", "r²SCAN single point with a core hole, and its absorption at that density, in VASP, 2 runs (161 to 162 atoms): 1,832 to 2,309 s each on 16 vCPUs (AMD EPYC).", "r²SCAN single point with half a core hole, and its absorption at that density, in VASP, 2 runs (161 to 162 atoms): 2,099 to 2,460 s each on 16 vCPUs (AMD EPYC, Intel Xeon).", "LAK single point with a core hole, and its absorption at that density, in VASP, 2 runs (161 to 162 atoms): 1,551 to 2,333 s each on 16 vCPUs (AMD EPYC).", "LAK ground state, with core levels and field gradients, in VASP, 2 runs (161 to 162 atoms): 776 to 876 s each on 16 vCPUs (AMD EPYC)."]}